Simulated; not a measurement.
{"formula": "Fe2CoP", "space_group": "I-4", "property": "band gap", "method": {"name": "HSE06, without phonons or spin–orbit coupling", "program": "dft", "known_error": "In our tests HSE06 closed several narrow gaps, of up to 0.3 eV, and an optical one of 0.75 eV. A zero can also be false where the real crystal has a lower symmetry."}, "notes": ["The run keeps the crystal's symmetry, so it could miss a gap that needs orbitals or charges to order.", "The remaining notes are on the crystal's structure and ground state.", "r²SCAN puts the magnetic metals Cr, Fe and Co too low in energy beside many of their compounds, so one that has been made can seem unstable, most of all where that element is among its competing phases.", "r²SCAN can give a metal moments that are too large, or that the real one lacks, and can choose the wrong order."], "values": {"band_gap_eV": 0.0}, "structure": {"cell": {"a": 8.991, "c": 4.425}, "sites": [["Fe", "8g", 0.0409, 0.1342, 0.2386], ["Fe", "8g", 0.0761, 0.6111, 0.0278], ["Co", "8g", 0.1636, 0.7211, 0.4953], ["P", "8g", 0.0551, 0.2114, 0.738]], "relaxed_in": "r²SCAN", "starting_structure": "a calculated one from the Alexandria database"}, "ground_state": {"method": "r²SCAN", "program": "dft", "energy_above_hull_meV_per_atom": 70, "band_gap_eV": 0.0, "magnetic_order": "ferromagnetic"}, "notes_on_the_results": {"notes": ["Neither spin has a gap at the Fermi level in HSE06."]}, "run_times": {"this_property": ["HSE06 single point with band energies (16 atoms, 81 k-points, bands at 13 k-points, spin-polarised): 1.9 min on 16 vCPUs (AMD EPYC).", "HSE06 single point (16 atoms, 81 k-points, spin-polarised): 82 s on 16 vCPUs (AMD EPYC).", "Together these used 52 vCPU-minutes."]}}